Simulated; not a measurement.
{"formula": "Th6AsP2S3", "space_group": "C2/m", "property": "plasma frequency and Fermi velocity", "method": {"name": "r²SCAN", "program": "The DFT code and BoltzTraP2 26.3.1", "known_error": "In our tests on 28 metals, its plasma frequencies missed the measured ones by 13% in the median and were mostly too high, most of all in the magnets Fe and FeSn, at 1.7 and 2.6 times the measured."}, "notes": ["BoltzTraP2 interpolated the bands from 4483 irreducible k-points. The sums over the Fermi surface are at 300 K, without spin–orbit coupling. The plasma frequency is Drude's, unscreened. All electrons are taken to have one mean free path λ, which isn't calculated. Correlations that make electrons heavier are left out."], "structure": {"cell": {"a": 17.896, "b": 4.129, "c": 8.214, "beta": 102.57}, "sites": [["Th", "4i", 0.1675, 0, 0.5806], ["Th", "4i", 0.1693, 0, 0.0881], ["Th", "4i", 0.4981, 0, 0.7421], ["As", "2a", 0, 0, 0], ["P", "4i", 0.3327, 0, 0.6667], ["S", "2c", 0, 0, 0.5], ["S", "4i", 0.3352, 0, 0.167]], "relaxed_in": "r²SCAN", "starting_structure": "a calculated one from the Alexandria database"}, "values": {"plasma_frequency_eV": 4.8, "rms_fermi_velocity_1e5_m_per_s": 6.21, "resistivity_times_mean_free_path_1e-16_ohm_m2": 14.2, "lowest_plasma_frequency_eV": 4.5, "highest_plasma_frequency_eV": 4.98, "resistivity_times_mean_free_path_along_best_axis_1e-16_ohm_m2": 13.5, "resistivity_times_mean_free_path_along_worst_axis_1e-16_ohm_m2": 15.9}, "ground_state": {"method": "r²SCAN", "program": "dft", "energy_above_hull_meV_per_atom": 6, "magnetic_order": "none"}, "notes_on_the_results": {"notes": ["The plasma frequency is 4.98 eV at 16° from c, 4.92 along b and 4.50 at 16° from the normal to the bc plane, with a root mean square of 4.80. On their own k-mesh, these sums have 0.56 states per eV and atom at the Fermi level.", "The resistivity times λ is 15.9 × 10⁻¹⁶ Ω m² at 11° from the normal to the bc plane and 13.5 across that direction, with a harmonic mean of 14.2."]}, "run_times": {"this_property": ["r²SCAN single point with band energies, 12 runs (12 atoms, 160 k-points): from 22 s (bands at 82 k-points) to 75 s (bands at 1,453 k-points) on 16 vCPUs (Intel Xeon), summing to 8.3 min.", "BoltzTraP2, band interpolation and Boltzmann transport, 4 runs (12 atoms): from 5 s (7 bands, 82 irreducible k-points) to 11 s (8 bands, 1,453 irreducible k-points) on 4 vCPUs (AMD EPYC), summing to 27 s.", "BoltzTraP2, band interpolation and Boltzmann transport (12 atoms, 8 bands, 4,483 irreducible k-points): 47 s on 32 vCPUs (AMD EPYC).", "Together these used 2.7 vCPU-hours."]}}